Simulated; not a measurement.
{"material": "amorphous Si₀.₉Y₀.₁O₁.₉₅ on Ge", "family": "amorphous insulators on silicon, germanium and other cubic channels", "design": {"channel": "Ge", "host": "Si", "guest": "Y", "share": 0.1, "nitrogen": 0}, "what": "one periodic stack of amorphous Si₀.₉Y₀.₁O₁.₉₅ and Ge(001), with two interfaces", "formula": "Y4Ge88O104Si41", "method": "A stack is periodic, with two abrupt interfaces on Ge(001), and has no native oxide, interlayer, hydrogen or fixed charge. The insulator has just enough extra anions to take the electrons of the faces' cut bonds. The insulator was melted and quenched between the faces by the learned potential PET-MAD, with every mass set to 25 u, under restraints that keep the channel whole, its back bonds free of anions, the anions apart and the film unpolarised. Then r²SCAN relaxed it for up to about eight steps at one k-point, with the channel's inner planes held, and lined up the two sides by the potentials at their atoms. The insulator's edges are medians over 6 cells of the glass alone, which PET-MAD quenched and r²SCAN relaxed. They are from PBE0 with 1/ε∞ of exact exchange, in one snapshot of PET-MAD's zero-point and 300 K vibrations. The channel's edges are HSE06's at r²SCAN's lattice, with the valence edge raised as spin–orbit coupling raises r²SCAN's. The code is our DFT code, but for the channel's lattice and spin–orbit shift and the glass's ε∞, which are VASP's.", "check_against_measurements": {"summary": "This method failed its check, against internal photoemission from one group on 12 channels and photoemission from seven groups on silicon. Between channels, a change in the insulator's conduction edge over the channel's valence edge was 0.68 eV off (root mean square), where 0.5 was allowed and predicting no change gives 0.70. A change of insulator was 0.69 eV off for electrons, against 0.64, and 0.87 for holes, against 0.92. Without silica, both were about twice as far off as predicting no change. Against internal photoemission, the conduction edges of insulators other than silica lay 0.5 eV too low on silicon, on average, and 0.5 eV too high on germanium. Barriers for holes were 0.7 eV too high on average, and Al₂O₃'s and HfO₂'s on silicon 0.9 to 2.3 eV too high. Nine of the alloy channels weren't compared, SiGe among them. The channel's gap, which the barrier for electrons subtracts, is unchecked, as are the density, the permittivity and the bonds.", "properties": {}}, "caveats": ["The potential feels no long-range field, and it sets where the ions near the interface end up, and so the interface's dipole. Melting eight pairs again in r²SCAN moved their mean barriers by up to 0.7 eV, and the standard errors leave that out.", "A stack has a gap if r²SCAN gives it over 0.3 eV at its one k-point. The others are averaged in, and the mean is unsound if they are the majority.", "By our own rule, a cell is partly crystallised if its cations' strongest Bragg peak is over half a perfect crystal's. Glassy ones have 0.15 to 0.4 of it, and some lie between.", "The hybrid's gaps of these glasses can miss those of real films by about 2 eV either way. Silica's is 9.9 eV against a measured 8.9 (Afanas'ev and Stesmans, 2000)."], "this_stack": {"electron_barrier_ev": 3.42, "hole_barrier_ev": 4.82, "r2scan_gap_at_one_k_point_ev": 0.665}, "mean_of_all_stacks": {"electron_barrier_ev": 4.234, "hole_barrier_ev": 4.007, "percent_with_a_gap": 60.0}, "partly_crystallised": false, "strongest_bragg_peak_of_the_cations": 0.224, "mean_atom_of_the_channel_faces": {"bonds_to_insulator_anions": 2.125, "bonds_to_insulator_cations": 0.0, "bonds_along_the_face": 0.0, "share_with_under_four_bonds": 0.0}, "largest_force_left_ev_angstrom": 0.032, "quench_ps": 13.8, "structure_from_learned_potential": {"lattice_angstrom": [[11.361, 0.0, 0.0], [0.0, 11.361, 0.0], [0.0, 0.0, 32.517]], "sites_fractional": [["Ge", 0.0166, 0.0264, 0.4441], ["Ge", 0.2466, 0.232, 0.4442], ["Ge", 0.0192, 0.5151, 0.4396], ["Ge", 0.2157, 0.728, 0.4412], ["Ge", 0.5189, 0.0254, 0.4263], ["Ge", 0.7251, 0.2354, 0.4325], ["Ge", 0.4724, 0.4683, 0.429], ["Ge", 0.7461, 0.6975, 0.4622], ["Ge", 0.1308, 0.3716, 0.3984], ["Ge", 0.3659, 0.1315, 0.3894], ["Ge", 0.1156, 0.8768, 0.3974], ["Ge", 0.3658, 0.6297, 0.3953], ["Ge", 0.6243, 0.3761, 0.3872], ["Ge", 0.8768, 0.121, 0.3955], ["Ge", 0.6448, 0.8622, 0.4011], ["Ge", 0.8706, 0.631, 0.3986], ["Ge", 0.0007, 0.2523, 0.3527], ["Ge", 0.2452, 0.9941, 0.3505], ["Ge", 0.9952, 0.7516, 0.3518], ["Ge", 0.2482, 0.4981, 0.3511], ["Ge", 0.4968, 0.2501, 0.3468], ["Ge", 0.749, 0.9951, 0.3517], ["Ge", 0.5036, 0.7548, 0.3534], ["Ge", 0.7554, 0.5057, 0.3502], ["Ge", 0.125, 0.125, 0.3057], ["Ge", 0.375, 0.375, 0.3057], ["Ge", 0.125, 0.625, 0.3057], ["Ge", 0.375, 0.875, 0.3057], ["Ge", 0.625, 0.125, 0.3057], ["Ge", 0.875, 0.375, 0.3057], ["Ge", 0.625, 0.625, 0.3057], ["Ge", 0.875, 0.875, 0.3057], ["Ge", 0.0, 0.0, 0.262], ["Ge", 0.25, 0.25, 0.262], ["Ge", 0.0, 0.5, 0.262], ["Ge", 0.25, 0.75, 0.262], ["Ge", 0.5, 0.0, 0.262], ["Ge", 0.75, 0.25, 0.262], ["Ge", 0.5, 0.5, 0.262], ["Ge", 0.75, 0.75, 0.262], ["Ge", 0.125, 0.375, 0.2184], ["Ge", 0.375, 0.125, 0.2184], ["Ge", 0.125, 0.875, 0.2184], ["Ge", 0.375, 0.625, 0.2184], ["Ge", 0.625, 0.375, 0.2184], ["Ge", 0.875, 0.125, 0.2184], ["Ge", 0.625, 0.875, 0.2184], ["Ge", 0.875, 0.625, 0.2184], ["Ge", 0.0, 0.25, 0.1747], ["Ge", 0.25, 0.0, 0.1747], ["Ge", 0.0, 0.75, 0.1747], ["Ge", 0.25, 0.5, 0.1747], ["Ge", 0.5, 0.25, 0.1747], ["Ge", 0.75, 0.0, 0.1747], ["Ge", 0.5, 0.75, 0.1747], ["Ge", 0.75, 0.5, 0.1747], ["Ge", 0.125, 0.125, 0.131], ["Ge", 0.375, 0.375, 0.131], ["Ge", 0.125, 0.625, 0.131], ["Ge", 0.375, 0.875, 0.131], ["Ge", 0.625, 0.125, 0.131], ["Ge", 0.875, 0.375, 0.131], ["Ge", 0.625, 0.625, 0.131], ["Ge", 0.875, 0.875, 0.131], ["Ge", 0.0054, 0.9975, 0.0875], ["Ge", 0.2483, 0.2534, 0.0862], ["Ge", 0.0047, 0.4979, 0.0878], ["Ge", 0.2531, 0.7498, 0.0868], ["Ge", 0.4968, 0.0054, 0.0896], ["Ge", 0.7501, 0.2511, 0.091], ["Ge", 0.4974, 0.5062, 0.0869], ["Ge", 0.7535, 0.7459, 0.0881], ["Ge", 0.1305, 0.381, 0.0414], ["Ge", 0.3851, 0.1404, 0.045], ["Ge", 0.1391, 0.8838, 0.0433], ["Ge", 0.3794, 0.6312, 0.0404], ["Ge", 0.6379, 0.3881, 0.05], ["Ge", 0.8797, 0.1314, 0.05], ["Ge", 0.6229, 0.8747, 0.0509], ["Ge", 0.8878, 0.6284, 0.0457], ["Ge", 0.9746, 0.2731, 0.0059], ["Ge", 0.2841, 0.0002, 0.0023], ["Ge", 0.0372, 0.7311, 0.0053], ["Ge", 0.2425, 0.5194, 0.9957], ["Ge", 0.5375, 0.2535, 0.0058], ["Ge", 0.733, 0.0189, 0.0142], ["Ge", 0.4863, 0.7876, 0.0025], ["Ge", 0.7763, 0.4871, 0.0053], ["O", 0.4963, 0.0183, 0.8498], ["O", 0.6954, 0.5433, 0.9639], ["O", 0.7478, 0.0139, 0.6932], ["Si", 0.2001, 0.3228, 0.7726], ["Si", 0.9809, 0.7163, 0.8034], ["O", 0.3964, 0.3374, 0.4428], ["Si", 0.7294, 0.0099, 0.9202], ["Si", 0.2884, 0.5725, 0.758], ["O", 0.4919, 0.4263, 0.8133], ["Si", 0.8702, 0.8937, 0.5206], ["O", 0.2535, 0.0098, 0.5231], ["Si", 0.7254, 0.1029, 0.6542], ["O", 0.805, 0.0012, 0.804], ["O", 0.8002, 0.4329, 0.5452], ["Si", 0.4555, 0.3197, 0.841], ["Y", 0.5081, 0.2744, 0.4993], ["O", 0.1575, 0.7354, 0.578], ["O", 0.8469, 0.7638, 0.8102], ["Si", 0.3405, 0.9643, 0.6741], ["O", 0.5301, 0.4786, 0.4809], ["O", 0.62, 0.5767, 0.5484], ["O", 0.6493, 0.9163, 0.8967], ["O", 0.3995, 0.0676, 0.7019], ["Si", 0.5621, 0.8962, 0.8584], ["O", 0.0016, 0.0104, 0.6935], ["O", 0.3704, 0.5798, 0.8807], ["O", 0.3842, 0.8929, 0.9822], ["O", 0.0151, 0.1806, 0.965], ["Si", 0.537, 0.6008, 0.5087], ["Si", 0.2843, 0.4803, 0.898], ["Si", 0.0144, 0.5322, 0.8763], ["O", 0.619, 0.122, 0.0074], ["O", 0.5838, 0.3431, 0.552], ["O", 0.9657, 0.7951, 0.9635], ["Si", 0.3827, 0.0746, 0.828], ["Si", 0.2232, 0.2352, 0.8628], ["O", 0.1728, 0.2623, 0.8179], ["O", 0.4314, 0.8745, 0.5338], ["O", 0.0042, 0.0375, 0.84], ["O", 0.8498, 0.2045, 0.8454], ["O", 0.6823, 0.2251, 0.6757], ["O", 0.9601, 0.8301, 0.8855], ["Y", 0.2164, 0.8608, 0.769], ["O", 0.3009, 0.2314, 0.499], ["Si", 0.7485, 0.8738, 0.6983], ["Si", 0.0637, 0.6446, 0.7191], ["O", 0.1242, 0.1305, 0.4584], ["O", 0.297, 0.4624, 0.9474], ["O", 0.6502, 0.3023, 0.7529], ["O", 0.8605, 0.1207, 0.637], ["O", 0.9593, 0.4333, 0.4822], ["O", 0.0832, 0.7885, 0.714], ["O", 0.6597, 0.5275, 0.7692], ["O", 0.4301, 0.5551, 0.7479], ["O", 0.1208, 0.6185, 0.4625], ["O", 0.0922, 0.1397, 0.6357], ["O", 0.5956, 0.7063, 0.4805], ["Si", 0.9533, 0.2837, 0.7427], ["Si", 0.6295, 0.268, 0.9153], ["O", 0.3219, 0.9954, 0.7949], ["Si", 0.7599, 0.8673, 0.7947], ["Si", 0.8215, 0.4314, 0.4958], ["Si", 0.0349, 0.7898, 0.5921], ["O", 0.2768, 0.691, 0.7836], ["O", 0.7488, 0.3373, 0.9029], ["Si", 0.1197, 0.1303, 0.9365], ["O", 0.6666, 0.46, 0.614], ["Si", 0.5252, 0.5406, 0.7847], ["O", 0.7514, 0.3106, 0.4803], ["O", 0.5311, 0.6313, 0.653], ["O", 0.7391, 0.8463, 0.7466], ["O", 0.9656, 0.6063, 0.9155], ["O", 0.7751, 0.7291, 0.9242], ["Si", 0.3568, 0.2061, 0.7026], ["Si", 0.2305, 0.1453, 0.6247], ["O", 0.4061, 0.622, 0.5245], ["O", 0.8578, 0.3873, 0.7516], ["O", 0.4213, 0.209, 0.8131], ["O", 0.2618, 0.8041, 0.4866], ["O", 0.6256, 0.4474, 0.6911], ["O", 0.8638, 0.807, 0.6791], ["Si", 0.9772, 0.1278, 0.6648], ["O", 0.2589, 0.449, 0.7825], ["Si", 0.0828, 0.899, 0.6812], ["Si", 0.9162, 0.7393, 0.9209], ["O", 0.2931, 0.113, 0.8658], ["O", 0.0086, 0.6183, 0.8382], ["Si", 0.4852, 0.6562, 0.8663], ["O", 0.8548, 0.0287, 0.8992], ["Si", 0.7317, 0.4036, 0.7739], ["O", 0.0755, 0.3489, 0.7522], ["O", 0.6046, 0.143, 0.4547], ["O", 0.7578, 0.9597, 0.9657], ["Si", 0.6671, 0.449, 0.5646], ["Si", 0.6587, 0.6546, 0.9356], ["Si", 0.8848, 0.679, 0.6563], ["O", 0.9639, 0.8658, 0.5581], ["O", 0.4702, 0.2873, 0.705], ["O", 0.6352, 0.0538, 0.6215], ["O", 0.3251, 0.3512, 0.8706], ["O", 0.1499, 0.4944, 0.8855], ["O", 0.2877, 0.2304, 0.6597], ["O", 0.2161, 0.9403, 0.6983], ["O", 0.4536, 0.1225, 0.542], ["O", 0.5419, 0.2865, 0.8769], ["O", 0.412, 0.9817, 0.4632], ["Si", 0.9767, 0.9721, 0.8835], ["Si", 0.6434, 0.5388, 0.6537], ["O", 0.1414, 0.2371, 0.9029], ["O", 0.7488, 0.9472, 0.5374], ["Y", 0.5806, 0.973, 0.5655], ["O", 0.067, 0.8264, 0.8035], ["O", 0.9433, 0.9813, 0.4893], ["O", 0.1934, 0.5818, 0.7197], ["O", 0.408, 0.8386, 0.6736], ["Si", 0.6092, 0.3119, 0.7045], ["O", 0.6346, 0.8232, 0.6756], ["O", 0.2363, 0.0992, 0.9632], ["O", 0.5622, 0.7338, 0.9597], ["O", 0.7599, 0.5439, 0.4745], ["O", 0.7622, 0.6127, 0.661], ["O", 0.2489, 0.1855, 0.5779], ["O", 0.5133, 0.6436, 0.8182], ["O", 0.0728, 0.8691, 0.6337], ["O", 0.6366, 0.8542, 0.8191], ["O", 0.9415, 0.4119, 0.8695], ["O", 0.5943, 0.6083, 0.8942], ["Si", 0.8235, 0.3372, 0.8601], ["O", 0.9583, 0.2372, 0.6962], ["O", 0.984, 0.6032, 0.6814], ["O", 0.4678, 0.7962, 0.8728], ["O", 0.3013, 0.0177, 0.6297], ["O", 0.0802, 0.0091, 0.915], ["O", 0.7473, 0.3944, 0.8233], ["Si", 0.8989, 0.1038, 0.8145], ["Si", 0.3111, 0.1346, 0.5364], ["Y", 0.3436, 0.7384, 0.5679], ["O", 0.9398, 0.1709, 0.7732], ["O", 0.5084, 0.8128, 0.6035], ["O", 0.1399, 0.631, 0.9825], ["O", 0.5578, 0.3127, 0.9557], ["O", 0.9358, 0.6983, 0.6109], ["O", 0.8729, 0.3768, 0.9856], ["Si", 0.5242, 0.7759, 0.6506], ["O", 0.2743, 0.237, 0.7423], ["Si", 0.341, 0.9177, 0.499], ["O", 0.8427, 0.7695, 0.496], ["O", 0.9938, 0.6355, 0.7619], ["O", 0.6587, 0.1318, 0.9218]]}, "structure_after_r2scan": {"lattice_angstrom": [[11.361, 0.0, 0.0], [0.0, 11.361, 0.0], [0.0, 0.0, 32.517]], "sites_fractional": [["Ge", 0.0131, 0.0228, 0.4401], ["Ge", 0.2453, 0.2273, 0.4392], ["Ge", 0.0219, 0.5089, 0.4361], ["Ge", 0.217, 0.7238, 0.4373], ["Ge", 0.5205, 0.0196, 0.4219], ["Ge", 0.7255, 0.2306, 0.4294], ["Ge", 0.4724, 0.4656, 0.4249], ["Ge", 0.7546, 0.6871, 0.4567], ["Ge", 0.1328, 0.3689, 0.3958], ["Ge", 0.3686, 0.1268, 0.3876], ["Ge", 0.1162, 0.8743, 0.396], ["Ge", 0.3701, 0.6304, 0.3936], ["Ge", 0.6256, 0.3735, 0.3855], ["Ge", 0.8754, 0.1183, 0.3926], ["Ge", 0.6516, 0.8612, 0.3997], ["Ge", 0.8741, 0.623, 0.3962], ["Ge", 0.0002, 0.2516, 0.3508], ["Ge", 0.2443, 0.9929, 0.349], ["Ge", 0.9949, 0.7504, 0.3505], ["Ge", 0.2495, 0.4987, 0.3498], ["Ge", 0.4961, 0.249, 0.3455], ["Ge", 0.7471, 0.9942, 0.3493], ["Ge", 0.507, 0.7575, 0.3521], ["Ge", 0.7551, 0.5035, 0.3484], ["Ge", 0.125, 0.125, 0.3057], ["Ge", 0.375, 0.375, 0.3057], ["Ge", 0.125, 0.625, 0.3057], ["Ge", 0.375, 0.875, 0.3057], ["Ge", 0.625, 0.125, 0.3057], ["Ge", 0.875, 0.375, 0.3057], ["Ge", 0.625, 0.625, 0.3057], ["Ge", 0.875, 0.875, 0.3057], ["Ge", 0.0, 0.0, 0.262], ["Ge", 0.25, 0.25, 0.262], ["Ge", 0.0, 0.5, 0.262], ["Ge", 0.25, 0.75, 0.262], ["Ge", 0.5, 0.0, 0.262], ["Ge", 0.75, 0.25, 0.262], ["Ge", 0.5, 0.5, 0.262], ["Ge", 0.75, 0.75, 0.262], ["Ge", 0.125, 0.375, 0.2184], ["Ge", 0.375, 0.125, 0.2184], ["Ge", 0.125, 0.875, 0.2184], ["Ge", 0.375, 0.625, 0.2184], ["Ge", 0.625, 0.375, 0.2184], ["Ge", 0.875, 0.125, 0.2184], ["Ge", 0.625, 0.875, 0.2184], ["Ge", 0.875, 0.625, 0.2184], ["Ge", 0.0, 0.25, 0.1747], ["Ge", 0.25, 0.0, 0.1747], ["Ge", 0.0, 0.75, 0.1747], ["Ge", 0.25, 0.5, 0.1747], ["Ge", 0.5, 0.25, 0.1747], ["Ge", 0.75, 0.0, 0.1747], ["Ge", 0.5, 0.75, 0.1747], ["Ge", 0.75, 0.5, 0.1747], ["Ge", 0.125, 0.125, 0.131], ["Ge", 0.375, 0.375, 0.131], ["Ge", 0.125, 0.625, 0.131], ["Ge", 0.375, 0.875, 0.131], ["Ge", 0.625, 0.125, 0.131], ["Ge", 0.875, 0.375, 0.131], ["Ge", 0.625, 0.625, 0.131], ["Ge", 0.875, 0.875, 0.131], ["Ge", 0.005, 0.9968, 0.0868], ["Ge", 0.2499, 0.2506, 0.0857], ["Ge", 0.0048, 0.4965, 0.087], ["Ge", 0.2533, 0.7477, 0.0858], ["Ge", 0.4983, 0.0039, 0.0885], ["Ge", 0.7502, 0.2495, 0.09], ["Ge", 0.4993, 0.5034, 0.0862], ["Ge", 0.7537, 0.7445, 0.0875], ["Ge", 0.1284, 0.375, 0.0397], ["Ge", 0.3827, 0.1345, 0.0423], ["Ge", 0.1358, 0.8788, 0.0411], ["Ge", 0.3786, 0.6255, 0.0384], ["Ge", 0.6353, 0.3817, 0.0469], ["Ge", 0.8755, 0.1259, 0.0477], ["Ge", 0.6224, 0.8713, 0.0485], ["Ge", 0.8844, 0.6229, 0.0433], ["Ge", 0.9723, 0.267, 0.0038], ["Ge", 0.2831, 0.9911, 0.9995], ["Ge", 0.0347, 0.7248, 0.0026], ["Ge", 0.2374, 0.5144, 0.9933], ["Ge", 0.5378, 0.2437, 0.0024], ["Ge", 0.7299, 0.0143, 0.0102], ["Ge", 0.4855, 0.7811, 0.0002], ["Ge", 0.7763, 0.4789, 0.002], ["O", 0.4884, 0.0081, 0.8465], ["O", 0.6991, 0.5335, 0.9591], ["O", 0.7406, 0.0041, 0.6888], ["Si", 0.1906, 0.3143, 0.7693], ["Si", 0.9701, 0.7048, 0.7977], ["O", 0.3943, 0.336, 0.4378], ["Si", 0.7234, 0.9988, 0.9161], ["Si", 0.2808, 0.5634, 0.7544], ["O", 0.483, 0.4139, 0.8084], ["Si", 0.8691, 0.8864, 0.5158], ["O", 0.2493, 0.0086, 0.5157], ["Si", 0.717, 0.0933, 0.65], ["O", 0.8, 0.9907, 0.7972], ["O", 0.8026, 0.4257, 0.5417], ["Si", 0.4488, 0.3091, 0.8373], ["Y", 0.5044, 0.2709, 0.4945], ["O", 0.1504, 0.7233, 0.5729], ["O", 0.8365, 0.7527, 0.8046], ["Si", 0.3336, 0.9568, 0.6697], ["O", 0.5343, 0.472, 0.4761], ["O", 0.6253, 0.5723, 0.5426], ["O", 0.6381, 0.904, 0.8948], ["O", 0.3913, 0.0611, 0.6972], ["Si", 0.5542, 0.8863, 0.8557], ["O", 0.9943, 0.0003, 0.6875], ["O", 0.3678, 0.5666, 0.8759], ["O", 0.3841, 0.8855, 0.9786], ["O", 0.0129, 0.1733, 0.9627], ["Si", 0.5429, 0.5954, 0.5029], ["Si", 0.2782, 0.4712, 0.894], ["Si", 0.0102, 0.5216, 0.8703], ["O", 0.6151, 0.1113, 0.9978], ["O", 0.5842, 0.3397, 0.5461], ["O", 0.966, 0.784, 0.9589], ["Si", 0.3761, 0.0646, 0.8242], ["Si", 0.2162, 0.2257, 0.8594], ["O", 0.1653, 0.2538, 0.8145], ["O", 0.4261, 0.8723, 0.5293], ["O", 0.9996, 0.0237, 0.8346], ["O", 0.8475, 0.1937, 0.8397], ["O", 0.6685, 0.2141, 0.6707], ["O", 0.9613, 0.8178, 0.8806], ["Y", 0.2098, 0.8527, 0.7654], ["O", 0.2972, 0.2292, 0.4944], ["Si", 0.7392, 0.8639, 0.694], ["Si", 0.0569, 0.6355, 0.7144], ["O", 0.1173, 0.1331, 0.4518], ["O", 0.2856, 0.4569, 0.9432], ["O", 0.6375, 0.2903, 0.7478], ["O", 0.8512, 0.1141, 0.6326], ["O", 0.9657, 0.4277, 0.4793], ["O", 0.0779, 0.7791, 0.7093], ["O", 0.6516, 0.5138, 0.7639], ["O", 0.4225, 0.5466, 0.7443], ["O", 0.1228, 0.6136, 0.4575], ["O", 0.0821, 0.1277, 0.6284], ["O", 0.6026, 0.6973, 0.4735], ["Si", 0.9473, 0.2716, 0.7379], ["Si", 0.6254, 0.2585, 0.911], ["O", 0.318, 0.9865, 0.79], ["Si", 0.7501, 0.8577, 0.7901], ["Si", 0.8274, 0.423, 0.4925], ["Si", 0.0292, 0.7803, 0.5875], ["O", 0.2688, 0.6825, 0.7795], ["O", 0.7447, 0.3267, 0.8974], ["Si", 0.1145, 0.1205, 0.9338], ["O", 0.6611, 0.455, 0.609], ["Si", 0.5185, 0.5289, 0.7809], ["O", 0.7616, 0.3009, 0.4767], ["O", 0.5251, 0.6227, 0.6485], ["O", 0.7233, 0.8358, 0.7421], ["O", 0.965, 0.5958, 0.9097], ["O", 0.7749, 0.72, 0.9191], ["Si", 0.3451, 0.1984, 0.6985], ["Si", 0.2219, 0.1357, 0.6199], ["O", 0.4112, 0.6196, 0.5172], ["O", 0.846, 0.3704, 0.7448], ["O", 0.4159, 0.1982, 0.8093], ["O", 0.2578, 0.7978, 0.4839], ["O", 0.6175, 0.4366, 0.6857], ["O", 0.8562, 0.7976, 0.6755], ["Si", 0.9703, 0.1184, 0.6593], ["O", 0.2506, 0.4401, 0.7784], ["Si", 0.0768, 0.889, 0.6767], ["Si", 0.9164, 0.7286, 0.9167], ["O", 0.2838, 0.1022, 0.8609], ["O", 0.0004, 0.6057, 0.8316], ["Si", 0.4823, 0.6451, 0.8628], ["O", 0.8433, 0.0105, 0.8906], ["Si", 0.7223, 0.3893, 0.7686], ["O", 0.0658, 0.3414, 0.749], ["O", 0.6025, 0.1401, 0.4508], ["O", 0.7619, 0.9566, 0.9614], ["Si", 0.6684, 0.444, 0.5598], ["Si", 0.6588, 0.6472, 0.9327], ["Si", 0.8783, 0.6709, 0.6519], ["O", 0.9628, 0.8599, 0.5533], ["O", 0.4571, 0.282, 0.699], ["O", 0.6296, 0.0426, 0.6166], ["O", 0.3192, 0.3402, 0.8668], ["O", 0.1468, 0.4843, 0.8776], ["O", 0.2734, 0.2206, 0.6559], ["O", 0.2091, 0.9323, 0.6936], ["O", 0.4498, 0.1171, 0.5363], ["O", 0.5371, 0.2793, 0.8728], ["O", 0.407, 0.9655, 0.4555], ["Si", 0.9709, 0.9604, 0.8786], ["Si", 0.6372, 0.5303, 0.6495], ["O", 0.1367, 0.2272, 0.8998], ["O", 0.7443, 0.9349, 0.5318], ["Y", 0.5776, 0.9633, 0.5606], ["O", 0.0563, 0.8147, 0.7965], ["O", 0.9367, 0.9795, 0.4849], ["O", 0.1861, 0.5723, 0.7158], ["O", 0.4023, 0.832, 0.669], ["Si", 0.5969, 0.3021, 0.6996], ["O", 0.6293, 0.8157, 0.6684], ["O", 0.2328, 0.084, 0.9585], ["O", 0.5653, 0.7271, 0.9578], ["O", 0.7654, 0.5326, 0.4697], ["O", 0.7567, 0.6029, 0.6569], ["O", 0.2453, 0.1778, 0.5734], ["O", 0.5128, 0.631, 0.8148], ["O", 0.0688, 0.8575, 0.6292], ["O", 0.6296, 0.8479, 0.816], ["O", 0.9371, 0.4015, 0.863], ["O", 0.5912, 0.6023, 0.8913], ["Si", 0.8191, 0.3257, 0.8548], ["O", 0.958, 0.2277, 0.691], ["O", 0.9814, 0.5959, 0.6752], ["O", 0.4592, 0.7847, 0.8679], ["O", 0.2939, 0.009, 0.6251], ["O", 0.0695, 0.0034, 0.9108], ["O", 0.7415, 0.3802, 0.8177], ["Si", 0.8947, 0.0912, 0.8093], ["Si", 0.3076, 0.1307, 0.5314], ["Y", 0.336, 0.7295, 0.5602], ["O", 0.9365, 0.1567, 0.7675], ["O", 0.4977, 0.8014, 0.5981], ["O", 0.1365, 0.6257, 0.9789], ["O", 0.5562, 0.3034, 0.9516], ["O", 0.9257, 0.6927, 0.6059], ["O", 0.8718, 0.369, 0.9813], ["Si", 0.5159, 0.7669, 0.6454], ["O", 0.2635, 0.2283, 0.7384], ["Si", 0.3374, 0.9135, 0.4938], ["O", 0.8493, 0.7625, 0.4903], ["O", 0.9799, 0.6258, 0.7555], ["O", 0.6549, 0.1218, 0.9147]]}, "definitions": "The barrier for holes is the channel's valence edge less the insulator's, and that for electrons is the insulator's conduction edge less the channel's. By our own rule, the glass's valence edge passes over one filled level for every 20 anions, which in oxides usually puts it 0.2 to 0.7 eV under the highest, and with nitrogen can put it further. Its conduction edge passes over up to as many empty levels that are spread over fewer than ten atoms.", "run_times": ["r²SCAN and HSE06 on the channel's crystal in our DFT code (8 atoms): 44 s on 16 vCPUs (Intel Xeon).", "melt, quench and vibrations of the glass with PET-MAD, 6 runs (115 atoms): 2,351 to 2,452 s each on 4 vCPUs (AMD EPYC).", "r²SCAN relaxation of the glass in our DFT code, 6 runs (115 atoms): 103 to 440 s each on 16 vCPUs (AMD EPYC).", "levels of the glass in our DFT code, once with HSE06 and twice with dielectric-dependent PBE0, 6 runs (115 atoms): 226 to 365 s each on 16 vCPUs (AMD EPYC).", "melt and quench of the insulator on the channel with PET-MAD, 10 runs (237 atoms): 557 to 1,557 s each on 16 vCPUs (AMD EPYC, Intel Xeon).", "r²SCAN relaxation of the stack in our DFT code, 10 runs (237 atoms): 223 to 497 s each on 16 vCPUs (AMD EPYC, Intel Xeon)."]}